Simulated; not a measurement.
{"formula": "HfGeAs", "space_group": "P4/nmm", "property": "electric field gradients and quadrupole couplings", "method": {"name": "r²SCAN", "program": "dft", "known_error": "In our tests on 74 crystals, 83 quadrupole couplings of various elements lay typically 10% from the measured ones, and within 25% four times in five, though small ones can be far off."}, "notes": ["The gradients are for atoms at rest. Vzz is the tensor's principal value of largest size. A coupling is the size of eQVzz/h, for the isotope's tabulated quadrupole moment Q (Stone, IAEA, INDC(NDS)-0833, 2021).", "Spin–orbit coupling is left out, which can move the gradients at and beside Hf. In our tests it moved some heavy elements' by next to nothing, and Bi's in Bi₂Se₃ by over half."], "caution": "Some of these results are doubtful; see the notes after them.", "values": {"sites": {"Hf": {"Vzz_1e21_V_per_m2": 2.7, "asymmetry": 0.0, "isotope": "177Hf", "quadrupole_coupling_size_MHz": 220, "highest_NQR_line_MHz": 47.1}, "Ge": {"Vzz_1e21_V_per_m2": -15.1, "asymmetry": 0.0, "isotope": "73Ge", "quadrupole_coupling_size_MHz": 71.6, "highest_NQR_line_MHz": 11.9}, "As": {"Vzz_1e21_V_per_m2": 5.24, "asymmetry": 0.0, "Vzz_axis": "along c (towards a neighbouring Hf)", "isotope": "75As", "quadrupole_coupling_size_MHz": 39.4, "highest_NQR_line_MHz": 19.7}}}, "structure": {"origin_choice": 2, "cell": {"a": 3.657, "c": 8.279}, "sites": [["Hf", "2c", 0.25, 0.25, 0.2701], ["Ge", "2a", 0.75, 0.25, 0], ["As", "2c", 0.25, 0.25, 0.6172]], "relaxed_in": "r²SCAN", "starting_structure": "a calculated one from the Alexandria database"}, "ground_state": {"method": "r²SCAN", "program": "dft", "energy_above_hull_meV_per_atom": 54, "magnetic_order": "none"}, "notes_on_the_results": {"notes": ["By Löwdin's projections, As's p orbital along the axis of Vzz holds 1.18 electrons, and the two across it 1.23 each on average. These counts move charge from anions to cations, so they compare only between sites with like neighbours, and to about 0.03 electron. In our tests an imbalance of under 0.2 electron followed the gradient poorly.", "At Hf and Ge, a coarser mesh of k-points may change the gradient by up to a quarter, or by 0.04 × 10²¹ V/m² where it is small."]}, "run_times": {"this_property": ["r²SCAN single point with electric field gradients (6 atoms, 3,388 k-points): 14 s on 16 vCPUs (AMD EPYC).", "r²SCAN single point with electric field gradients (6 atoms, 1,620 k-points): 14 s on 4 vCPUs (AMD EPYC).", "r²SCAN single point (6 atoms, 768 k-points): 10 s on 4 vCPUs (AMD EPYC).", "Together these used 5.3 vCPU-minutes."]}}